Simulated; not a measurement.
{"formula": "BaAl2Si2O8", "space_group": "C2/c", "property": "lattice thermal conductivity", "of": {"temperature_K": 300}, "method": {"name": "the phonons' Boltzmann equation with three-phonon, four-phonon and isotope scattering, and wave-like tunnelling between branches, on forces from r²SCAN", "program": "The DFT code, phono3py 4.13 and FourPhonon 1.3, with our own scripts for the force constants", "known_error": "In our test of r²SCAN near 300 K on 44 crystals that are bonded in three dimensions, it lay typically 13% above single crystals' measured values and 50% above polycrystals', and one in ten was off by a factor of 2."}, "notes": ["The crystal is taken as perfectly ordered, and any mixing of its elements on one kind of site, as in a solid solution, would usually lower the conductivity, and greatly if their masses differ widely.", "The conductivity is a mean over directions, for the perfect lattice as it is at 0 K, whether or not that survives to this temperature.", "The force constants were fitted to the forces in 70 randomly displaced supercells, with Born charges found by perturbation theory with r²SCAN.", "The strongest bonds set the cubic forces' share, which says little of a loosely held atom.", "The carriers' medians are weighted by the heat that each mode carries, and that of the free path needn't be the product of the other two. These medians follow whichever modes still carry the heat, so more scattering can raise them.", "Branches are counted from the lowest at each wavevector.", "The phonons' mesh has 90 wavevectors, and a listed mode's share of the heat is that of all its equivalent wavevectors together. The modes nearest Γ also stand for the longer waves that the mesh misses, so their shares, and those of the lowest frequencies, depend on the mesh.", "Tunnelling between branches is in the conductivity, and is left out of the shares of the heat and of the medians.", "Wavevectors q are in the reciprocal axes of the conventional cell.", "The remaining notes are on the crystal's structure and ground state.", "The gap in r²SCAN is typically 20 to 30% too narrow, by our tests."], "values": {"conductivity_W_per_m_K": 2.0, "conductivity_by_axis_W_per_m_K": {"a": 2.2, "b": 1.6, "c": 2.0}, "principal_conductivities_W_per_m_K": [1.6, 1.8, 2.6], "isotopically_pure_conductivity_W_per_m_K": 2.0, "conductivity_in_100_nm_grains_W_per_m_K": 1.7, "conductivity_by_axis_within_one_100_nm_grain_W_per_m_K": {"a": 1.9, "b": 1.5, "c": 1.7}, "frequency_below_which_heat_is_carried_in_100_nm_grains_cm-1": {"50%": 82, "90%": 448}, "percent_of_heat_by_the_lowest_three_branches_in_100_nm_grains": 40, "lattice_thermal_diffusivity_mm2_per_s": 1.1, "isochoric_heat_capacity_MJ_per_m3_K": 1.89, "heat_carriers": {"median_free_path_nm": 7.2, "median_speed_km_per_s": 2.4, "median_lifetime_ps": 3.7, "percent_of_heat_capacity_that_carries_half_the_heat": 1.0}, "frequency_below_which_heat_is_carried_cm-1": {"50%": 57, "90%": 391}, "percent_of_heat_by_frequency_cm-1": {"0 to 100": 64, "100 to 200": 14, "200 to 300": 6, "300 to 400": 6, "400 to 500": 3, "500 to 600": 4, "over 600": 3}, "percent_of_heat_by_branch": {"1": 17, "2": 27, "3": 6, "4": 4, "5": 2, "6": 1, "7 to 156": 44}, "modes_that_carry_the_most_heat": [{"branch": 2, "at": "q = (1/3, 0, 0)", "equivalent_wavevectors": 2, "frequency_cm-1": 27, "speed_km_per_s": 3.3, "lifetime_ps": 31, "percent_of_heat": 5.8}, {"branch": 2, "at": "q = (0, 0, 1/5)", "equivalent_wavevectors": 2, "frequency_cm-1": 28, "speed_km_per_s": 3.6, "lifetime_ps": 30, "percent_of_heat": 5.8}, {"branch": 2, "at": "q = (0, 1/3, 1/5)", "equivalent_wavevectors": 4, "frequency_cm-1": 42, "speed_km_per_s": 3.6, "lifetime_ps": 11, "percent_of_heat": 3.9}, {"branch": 1, "at": "q = (0, 0, 1/5)", "equivalent_wavevectors": 2, "frequency_cm-1": 25, "speed_km_per_s": 2.9, "lifetime_ps": 24, "percent_of_heat": 3.1}, {"branch": 2, "at": "q = (1/3, 0, −1/5)", "equivalent_wavevectors": 2, "frequency_cm-1": 34, "speed_km_per_s": 3.3, "lifetime_ps": 17, "percent_of_heat": 2.9}, {"branch": 4, "at": "q = (0, 1/3, 0)", "equivalent_wavevectors": 2, "frequency_cm-1": 58, "speed_km_per_s": 5.0, "lifetime_ps": 6.2, "percent_of_heat": 2.8}, {"branch": 3, "at": "q = (0, 0, 1/5)", "equivalent_wavevectors": 2, "frequency_cm-1": 45, "speed_km_per_s": 4.9, "lifetime_ps": 6.9, "percent_of_heat": 2.6}, {"branch": 1, "at": "q = (1/3, 1/3, 0)", "equivalent_wavevectors": 4, "frequency_cm-1": 37, "speed_km_per_s": 2.7, "lifetime_ps": 9.9, "percent_of_heat": 2.1}], "heat_capacity_weighted_anharmonic_linewidth_percent_of_frequency": 2.5, "cubic_forces_at_classical_thermal_displacements_percent_of_harmonic": 14, "four_phonon_percent_of_heat_carrying_phonons_scattering": 13, "tunnelling_percent_of_conductivity": 32}, "measured": ["Measured: thermal conductivity 3.25 W/(m K) (celsian, 298 K).", "Measured: thermal conductivity 1.42 W/(m K) (celsian, bulk mineral average, from water-saturated powder, needle probe).", "Measured: thermal conductivity 1.42 W/(m K) (celsian, bulk average, natural mineral, from water-saturated powder, needle probe)."], "structure": {"cell": {"a": 13.31, "b": 13.079, "c": 8.657, "beta": 100.89}, "sites": [["Ba", "8f", 0.1856, 0.25, 0.2173], ["Al", "8f", 0.0768, 0.1273, 0.534], ["Al", "8f", 0.1332, 0.4331, 0.8907], ["Si", "8f", 0.0763, 0.3648, 0.5251], ["Si", "8f", 0.1416, 0.0688, 0.9019], ["O", "8f", 0.0467, 0.3712, 0.9891], ["O", "8f", 0.0557, 0.1192, 0.9897], ["O", "8f", 0.1069, 0.25, 0.4762], ["O", "8f", 0.1175, 0.4356, 0.3967], ["O", "8f", 0.1309, 0.054, 0.402], ["O", "8f", 0.1353, 0.3863, 0.7033], ["O", "8f", 0.1395, 0.1137, 0.7275], ["O", "8f", 0.2496, 0.1123, 0.0028]], "relaxed_in": "r²SCAN", "starting_structure": "a calculated one from the Materials Project"}, "ground_state": {"method": "r²SCAN", "program": "dft", "energy_above_hull_meV_per_atom": 0, "magnetic_order": "none"}, "notes_on_the_results": {"notes": ["The direction of the lowest principal value lies along b.", "The conductivity would be 12% higher without four-phonon scattering, and unchanged in the relaxation-time approximation.", "Our own correction for the longest sound waves, which phono3py's mesh samples poorly, gives 11% of the conductivity.", "The grains' walls are taken to scatter every phonon. The conductivity in grains includes 0.64 W/(m K) of tunnelling, which was calculated again with the walls' scattering added to the modes' widths. The values by axis within one grain include tunnelling.", "Tunnelling isn't calculated again for the mean values without four-phonon scattering and with one isotope of each element, but is held at 0.64 W/(m K).", "By the fitted force constants, the lowest optical mode at Γ is 54 cm⁻¹, with 85% of its kinetic energy on Ba and 12% on O; and the lowest mode of the waves that double the cell, at q = (1/2, 1/2, 1/2), is 44 cm⁻¹, with 69% of its kinetic energy on Ba and 20% on O. A mode can be low because its atoms are heavy, so these shares needn't show which atom is held most loosely.", "A separate calculation of its harmonic spectrum, by frozen waves, found no imaginary mode at its own wavevectors."]}, "run_times": {"this_property": ["Drawing of randomly displaced supercells: 11 s on 4 vCPUs (AMD EPYC).", "r²SCAN single point, 74 runs: from 8 s (156 atoms, 1 k-point) to 1.8 min (260 atoms, 4 k-points) on 16 vCPUs (Intel Xeon), summing to 42 min.", "r²SCAN DFPT permittivity and Born charges with their ground state (52 atoms, 18 k-points, further k-points of its own for the field's response): 77 s on 16 vCPUs (Intel Xeon).", "phono3py and FourPhonon, phonon Boltzmann transport with three-phonon scattering and randomly sampled four-phonon processes, after a fit of force constants to given forces (52 atoms, 90 three-phonon q-points): 36 min on 16 vCPUs (AMD EPYC).", "Together these used 21 vCPU-hours."]}}